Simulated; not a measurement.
{"formula": "Mo3Pd2N", "space_group": "P4_132", "property": "dilute substitutional solute", "of": {"solute": "Si"}, "method": {"name": "r²SCAN supercell, relaxed in a fixed cell and corrected for its strain", "program": "dft", "known_error": "In pure non-magnetic metals, plain r²SCAN missed 22 measured heats of solution by 0.13 eV on average and up to 0.5, 32 changes of volume by 0.6 Å³ and up to 3.8, with transition metals' the worst, and 18 bindings with a vacancy by 0.07 eV and up to 0.2, and all three heats at saturation were 0.3 to 0.7 eV too high; no compound was checked."}, "notes": ["One atom of Si took the place of one of Pd or Mo or N in a supercell of 48 atoms that repeats every 9.6 Å, and the atoms were relaxed in the fixed cell. Each of three unlike sites was calculated."], "caution": "Some of these results are doubtful; see the notes after them.", "structure": {"cell": {"a": 6.823}, "sites": [["Mo", "12d", 0.125, 0.2019, 0.4519], ["Pd", "8c", 0.0601, 0.0601, 0.0601], ["N", "4a", 0.375, 0.375, 0.375]], "relaxed_in": "r²SCAN", "starting_structure": "a measured one from the Crystallography Open Database"}, "values": {"replaces": "Pd", "heat_of_solution_from_its_element_eV": -1.58, "chemical_potential_of_the_replaced_atom_for_that_heat_from_its_element_eV": -0.17, "heat_of_solution_at_saturation_eV": 0.35, "change_of_volume_Å3_per_solute_atom": -1.3}, "ground_state": {"method": "r²SCAN", "program": "dft", "energy_above_hull_meV_per_atom": 0, "magnetic_order": "none"}, "notes_on_the_results": {"notes": ["Its heat of solution on Pd is −1.58 eV, counted from Si (space group Fd-3m), so dissolving it gives off heat. That is for the growth of the host that favours the solute most, with a chemical potential, counted from the element at 0 K, of −0.17 eV for Pd, in equilibrium with elemental Mo and solid Mo₅N₆ (structure by analogy). The heat would be 1.17 eV on Mo and 1.98 eV on N, in the growth that favours each. So those differences needn't be site preferences. The Si prefers the site of Pd to that of Mo by 2.83 eV where the host is grown poorest in Pd, the site of Pd to that of Mo by 2.66 eV where it is poorest in Mo, and the site of Pd to that of Mo by 2.78 eV where it is poorest in N. At saturation the heat on Pd is 0.35 eV, with chemical potentials, counted from the elements at 0 K, of −1.92 eV for Si and −0.17 eV for Pd, in equilibrium with elemental Mo, solid Mo₅N₆ (structure by analogy) and solid Pd₃Si from the Materials Project. That heat depends on how stable solid Mo₅N₆ really is, for which only a predicted structure was used. The higher the heat at saturation, the less dissolves.", "With the Si on Pd, relaxing moves the nearest atoms: 3 Pd by 0.19 Å inwards; 9 Mo by 0.02 Å outwards on average. The Si ends 0.09 Å off the site, and as nearest neighbours has 3 Pd at 2.36 Å and 9 Mo at 2.80 to 2.97 Å. By the cell's stress and the host's bulk modulus, each atom of Si would shrink the crystal by 1.3 Å³, or 10% of a mean atom's volume. This state has no moments, and no run started with one on the solute.", "On Mo the Si would change the volume by +0.2 Å³, and has 2 N at 1.95 to 2.61 Å and 1 Pd at 2.50 Å. On N it would change the volume by +13.5 Å³, and has 6 Mo at 2.34 Å.", "No site between the atoms was calculated. Each cell was relaxed again after the Si had been pushed 0.3 Å off its place, so that no symmetry could hold it. That lowered the cell's energy by 0.04 eV for the lone Si on Mo, and the results above are for that form. A lower form may still have been missed. Zero-point motion and the entropy of vibrations are left out."]}, "run_times": {"this_property": ["Choice of a supercell: 2 s on 16 vCPUs (AMD EPYC).", "r²SCAN single point, 11 runs: from 16 s (24 atoms, 432 k-points) to 3.5 min (48 atoms, 6×6×6 k-mesh) on 16 vCPUs (AMD EPYC), summing to 11 min.", "r²SCAN relaxation in a fixed cell, 10 runs (48 atoms, 3×3×3 k-mesh): from 25 s (5 steps) to 79 s (8 steps) on 16 vCPUs (AMD EPYC), summing to 7.8 min.", "Together these used 5.0 vCPU-hours.", "Its runs, timed or not, include those on the perfect crystal, but not any shared ones behind its elements' energies and its competing phases."]}}